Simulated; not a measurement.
{"formula": "Ba2Ag3Zn4Al", "space_group": "P-4m2", "property": "orbital make-up of the electronic states", "method": {"name": "r²SCAN, with Löwdin's projections of the states", "program": "our DFT code", "known_error": "In our tests on 61 crystals, our DFT code and VASP agreed within 0.05 eV on a centre and 1 point on a share nine times in ten, but another choice of orbitals often changes a share by 10 to 60% of itself, and typically moves a centre by 0.1 eV, or by 0.3 for an early metal's d and 0.7 for a metal's p."}, "notes": ["Our DFT code projects the states on free atoms' orbitals, made orthogonal by Löwdin's method, and our own script averages over energy, so counts and shares are approximate.", "A shell's centre is the mean energy of the middle 80% of its filled states, over all its element's atoms, and its marks are the means around their 10% and 90% points. Its count includes its share of the bonds, so a formally empty shell has one too.", "In our tests against measurement (in arXiv:1505.05245 and arXiv:2007.11150), r²SCAN put the d states of Zn and Cd 1.6 to 3.2 eV too high.", "Energies are from the Fermi level, and states are counted down to −12 eV, or −17 for Ba 5p, Zn 3d and Al 3p. A shell may have gaps between its marks, so its centre is a mean and needn't be a level. Weight in a distant band can pull a mark far out, and the centre too.", "Densities of states are of both spins, and are converged to about 5%, except beside narrow peaks and in dips. Those at the Fermi level are averaged over about 0.1 eV, so beside a steep edge they take in its tail.", "The empty d shell of Ba is projected on for the shares, and not for the counts.", "The d shell of Ba is wide enough to take in part of the neighbours' states, so its weight at the Fermi level can be too high.", "These states are calculated without spin–orbit coupling, which would split Ba 5p."], "caution": "Some of these results are doubtful; see the notes after them.", "structure": {"cell": {"a": 4.57, "c": 11.056}, "sites": [["Ba", "2g", 0, 0.5, 0.2506], ["Ag", "1a", 0, 0, 0], ["Ag", "2g", 0, 0.5, 0.6266], ["Zn", "1c", 0.5, 0.5, 0.5], ["Zn", "1d", 0, 0, 0.5], ["Zn", "2g", 0, 0.5, 0.877], ["Al", "1b", 0.5, 0.5, 0]], "relaxed_in": "r²SCAN", "starting_structure": "a calculated one from the Alexandria database"}, "values": {"filled_shells": {"Ba 5p": {"electrons_per_atom": 6.0, "centre_eV": -13.79, "lower_mark_eV": -13.9, "upper_mark_eV": -13.6}, "Ag 4d": {"electrons_per_atom": 9.9, "centre_eV": -5.14, "lower_mark_eV": -6.0, "upper_mark_eV": -4.5}, "Zn 3d": {"electrons_per_atom": 10.0, "centre_eV": -7.48, "lower_mark_eV": -7.7, "upper_mark_eV": -7.1}, "Al 3p": {"electrons_per_atom": 3.2, "centre_eV": -2.2, "lower_mark_eV": -6.2, "upper_mark_eV": -0.3}}, "states_at_the_fermi_level_per_eV_per_atom": 0.51, "mean_states_per_eV_per_atom_in_ranges_from_the_fermi_level": {"−1.5 to 0 eV": 0.39, "−0.3 to 0 eV": 0.41, "0 to 0.3 eV": 0.63, "0 to 1.5 eV": 0.5}, "shares_at_the_fermi_level_percent": {"Ba 5d": 35, "Al 3p": 14, "Ag 4d": 2, "the rest": 48}, "states_at_the_fermi_level_per_eV_per_atom_of_its_element": {"Ba 5d": 0.91, "Ag 4d": 0.039, "Zn 3d": 0.006, "Al 3p": 0.73}}, "ground_state": {"method": "r²SCAN", "program": "our DFT code", "energy_above_hull_meV_per_atom": 75, "magnetic_order": "none"}, "notes_on_the_results": {"notes": ["Within 1.5 eV of the Fermi level the density of states, per eV and atom and averaged over about 0.1 eV, is highest (0.67) at +0.20 eV. Within 1.5 eV of the Fermi level it is lowest (0.28) at −1.45 eV.", "The rest of the states lies in shells that aren't named, such as most elements' outer s, or in no orbital, as between the atoms. At the Fermi level it is so large that the named shells are a poor description. Most metals' empty p shells aren't projected on, so their neighbours' counts and shares take in part of that weight."]}, "run_times": {"this_property": ["Our DFT code, r²SCAN single point with density of states, 2 runs (10 atoms, 256 k-points, 1,350-point k-mesh for the density of states): 41 to 42 s each on 16 vCPUs.", "Of these, the runs added for the analysis of the shells (methods run: r²SCAN) used 11 vCPU-minutes.", "Of these, the runs added for the analysis of the Fermi level (methods run: r²SCAN) used 11 vCPU-minutes.", "A calculation may also rest on runs that weren't added for it."]}}